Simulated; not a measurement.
{"formula": "Zr2Co3Sn", "space_group": "P6_3/mmc", "property": "altermagnetism and spin splitting", "method": {"name": "r²SCAN", "program": "dft", "known_error": "Its classing of a given order agreed with a second analysis for all 137 antiferromagnets in our tests, so it is as sure as the calculated order and structure."}, "notes": ["The values leave out spin–orbit coupling.", "The remaining notes are on the crystal's structure and ground state.", "r²SCAN puts the magnetic metals Cr, Fe and Co too low in energy beside many of their compounds, so one that has been made can seem unstable, most of all where that element is among its competing phases.", "r²SCAN can give a metal moments that are too large, or that the real one lacks, and can choose the wrong order."], "values": {"is_altermagnet": false, "largest_spin_moment_within_a_sphere_μB": 1.78, "best_other_order_less_best_altermagnet_meV_per_magnetic_atom": -114}, "structure": {"cell": {"a": 5.191, "c": 8.258}, "sites": [["Zr", "4f", "1/3", "2/3", 0.0678], ["Co", "6h", 0.8169, 0.6338, 0.25], ["Sn", "2a", 0, 0, 0]], "relaxed_in": "r²SCAN", "starting_structure": "a guess, made by putting other elements into a known structure and scaling its cell"}, "ground_state": {"method": "r²SCAN", "program": "dft", "energy_above_hull_meV_per_atom": 117, "magnetic_order": "antiferromagnetic"}, "notes_on_the_results": {"notes": ["In the calculated order, spins are parallel out to 2.85 Å, and opposed in all of the Co–Co pairs at 4.44 Å and in none at 4.50 Å. The real crystal's pattern can be another.", "It isn't an altermagnet, since an inversion takes one spin's atoms to the other's, which makes the two spins' bands the same at every k-point. Of the orders that were searched, the best altermagnet lies 114 meV per Co higher. That compares the best order of each sort on the structure and k-points of the search's rougher runs, and so leaves out what each gains by relaxing."]}}